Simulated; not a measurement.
{"formula": "C5H3BrO2", "space_group": "Pna2_1", "property": "orbital make-up of the electronic states", "method": {"name": "r²SCAN+rVV10, with Löwdin's projections of the states", "program": "our DFT code", "known_error": "In our tests on 61 crystals, our DFT code and VASP agreed within 0.05 eV on a centre and 1 point on a share nine times in ten, but another choice of orbitals often changes a share by 10 to 60% of itself, and typically moves a centre by 0.1 eV, or by 0.3 for an early metal's d and 0.7 for a metal's p."}, "notes": ["Our DFT code projects the states on free atoms' orbitals, made orthogonal by Löwdin's method, and our own script averages over energy, so counts and shares are approximate.", "A shell's centre is the mean energy of the middle 80% of its filled states, over all its element's atoms, and its marks are the means around their 10% and 90% points. Its count includes its share of the bonds, so a formally empty shell has one too.", "Energies are from the valence-band top, and states are counted down to −12 eV. A shell may have gaps between its marks, so its centre is a mean and needn't be a level. Weight in a distant band can pull a mark far out, and the centre too.", "The shares of the highest filled and the lowest empty state are means over any states that are degenerate with them. Those within 0.3 eV can differ, since a flatter band nearby can outweigh that state.", "The rest of the states lies in shells that aren't named, such as most elements' outer s, or in no orbital, as between the atoms.", "These states are calculated without spin–orbit coupling, which would split Br 4p.", "The remaining notes are on the crystal's structure and ground state.", "In a crystal of molecules, the gap in r²SCAN+rVV10 was typically 35 to 45% narrower than by G₀W₀ in our tests."], "caution": "Some of these results are doubtful; see the notes after them.", "structure": {"cell": {"a": 10.482, "b": 12.927, "c": 3.88}, "sites": [["C", "4a", 0.0201, 0.1804, 0], ["C", "4a", 0.1025, 0.2624, 0.1135], ["C", "4a", 0.1594, 0.0649, 0.3058], ["C", "4a", 0.2078, 0.2445, 0.3088], ["C", "4a", 0.238, 0.1418, 0.4068], ["H", "4a", 0.1695, 0.9834, 0.3639], ["H", "4a", 0.1785, 0.6259, 0.0619], ["H", "4a", 0.2313, 0.8073, 0.8916], ["O", "4a", 0.0547, 0.0829, 0.1154], ["O", "4a", 0.074, 0.8138, 0.3182], ["Br", "4a", 0.0584, 0.3968, 0.9679]], "relaxed_in": "r²SCAN+rVV10", "starting_structure": "a measured one from the Crystallography Open Database"}, "values": {"filled_shells": {"C 2p": {"electrons_per_atom": 2.6, "centre_eV": -5.51, "lower_mark_eV": -10.4, "upper_mark_eV": -1.2}, "H 1s": {"electrons_per_atom": 0.7, "centre_eV": -6.28, "lower_mark_eV": -10.2, "upper_mark_eV": -3.7}, "O 2p": {"electrons_per_atom": 4.4, "centre_eV": -4.33, "lower_mark_eV": -8.9, "upper_mark_eV": -1.2}, "Br 4p": {"electrons_per_atom": 5.0, "centre_eV": -2.54, "lower_mark_eV": -5.8, "upper_mark_eV": -1.0}}, "shares_within_0.3_eV_of_the_valence_band_top_percent": {"C 2p": 58, "O 2p": 22, "Br 4p": 19, "the rest": 1}, "shares_within_0.3_eV_of_the_conduction_band_bottom_percent": {"C 2p": 78, "O 2p": 16, "Br 4p": 3, "the rest": 4}, "shares_of_the_highest_filled_state_percent": {"C 2p": 58, "O 2p": 24, "Br 4p": 17, "the rest": 1}, "shares_of_the_lowest_empty_state_percent": {"C 2p": 79, "O 2p": 15, "Br 4p": 3, "the rest": 4}}, "ground_state": {"method": "r²SCAN+rVV10", "program": "our DFT code", "energy_above_hull_meV_per_atom": 316, "magnetic_order": "none"}, "notes_on_the_results": {"notes": ["What a shell has below the lowest energy that is counted, as in the 2s bands of N, O and F, is left out, so its count can be short. That limit may run through a band here, so the marks and centres of C 2p and H 1s may depend on it."]}, "run_times": {"this_property": ["Our DFT code, r²SCAN+rVV10 single point with density of states (44 atoms, 63 k-points, 420-point k-mesh for the density of states): 3.4 min on 16 vCPUs (Intel Xeon)."]}}